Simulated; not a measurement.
{"formula": "IrSi3", "space_group": "P6_3mc", "property": "sound speeds, the Debye temperature, and rough estimates of the thermal conductivity", "method": {"name": "Christoffel's equation for sound, starting from the crystal as relaxed in optB86b-vdW", "program": "VASP 6.6.1", "in_general": "The elastic constants, from strained cells in the ground state's own method, give the speeds and the Debye temperature. Cahill's model gives the conductivity of a glass, and Slack's formula a rough one for the crystal, with no scattering calculated and the anharmonicity guessed from Poisson's ratio. In our test on 51 measured crystals, with r²SCAN's elastic constants, Slack's was typically off by a factor of 2.6, either way. The ground state's own program gives the stresses. Our own scripts fit the elastic constants to them, and apply the published formulas."}, "caution": "Some of these results are doubtful; see the notes after them.", "values": {"longitudinal_sound_speed_of_a_polycrystal_in_km/s": null, "shear_sound_speed_of_a_polycrystal_in_km/s": null, "Debye_mean_of_the_sound_speeds_in_km/s": null, "highest_sound_speed_in_any_direction_in_km/s": null, "lowest_sound_speed_in_any_direction_in_km/s": null, "acoustic_impedance_of_a_polycrystal_in_MRayl": null, "Debye_temperature_from_the_elastic_constants_in_K": null, "least_lattice_thermal_conductivity_at_300_K_by_Cahill's_model_in_W/(m_K)": null, "lattice_thermal_conductivity_at_300_K_by_Slack's_formula_in_W/(m_K)": null}, "structure": {"cell": {"a": 4.774, "c": 6.364}, "sites": [["Ir", "2b", "1/3", "2/3", 0], ["Si", "6c", 0.1671, 0.8329, 0.3281]], "relaxed_in": "optB86b-vdW", "starting_structure": "a calculated one from the Materials Project"}, "notes_on_the_results": {"notes": ["Sound, from the elastic constants by VASP's optB86b-vdW: there are no speeds to give.", "Stiffness: a strain of about 2% moves atoms by up to 0.43 Å, too far for the stresses to be taken as linear in it, so there are no reliable elastic constants. The crystal is very soft along that motion, or unstable. Atoms of the site Si move furthest, one of them roughly along c, under the strain ε₁ = −0.5%, ε₂ = −1.5%, ε₄ = −1.5%, ε₅ = +2.6%, ε₆ = −1.7% (x along a and y in the plane of a and b).", "A linear fit to the stresses all the same gives, in GPa, C₁₁ = 28.5, C₁₂ = 283, C₁₃ = 70.4, C₃₃ = 169, C₄₄ = −0.8 (atoms relaxed under strains of about 2%, x along a and y in the plane of a and b). By those the crystal would be mechanically unstable. These numbers may be far off, and don't count as results."]}, "run_times": {"this_calculation": ["The learned potential PET-OMat, finite-difference Hessian to precondition DFT's relaxation, 4 runs (8 atoms): 9 to 10 s each on 4 vCPUs (Intel Xeon), summing to 37 s.", "VASP, optB86b-vdW relaxation in a fixed cell for the elastic constants, 4 runs (8 atoms, 2,156 k-points): from 3.0 min (3 steps) to 65 min (17 steps) on 16 vCPUs, summing to 1.9 h.", "Together these used 30 vCPU-hours."]}}